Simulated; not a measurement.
{"formula": "Ca2Pd4Zn3", "space_group": "Cmce", "property": "plasma frequency and Fermi velocity", "method": {"name": "r²SCAN", "program": "The DFT code and BoltzTraP2 26.3.1", "known_error": "In our tests on 28 metals, its plasma frequencies missed the measured ones by 13% in the median and were mostly too high, most of all in the magnets Fe and FeSn, at 1.7 and 2.6 times the measured."}, "notes": ["BoltzTraP2 interpolated the bands from 1994 irreducible k-points. The sums over the Fermi surface are at 300 K, without spin–orbit coupling. The plasma frequency is Drude's, unscreened. All electrons are taken to have one mean free path λ, which isn't calculated. Correlations that make electrons heavier are left out."], "structure": {"cell": {"a": 5.62, "b": 15.168, "c": 7.463}, "sites": [["Ca", "8f", 0, 0.1075, 0.4131], ["Pd", "8e", 0.25, 0.4367, 0.25], ["Pd", "8f", 0, 0.1766, 0.0189], ["Zn", "4a", 0, 0, 0], ["Zn", "8e", 0.25, 0.2693, 0.25]], "relaxed_in": "r²SCAN", "starting_structure": "a calculated one from the Open Quantum Materials Database"}, "values": {"plasma_frequency_eV": 3.63, "rms_fermi_velocity_1e5_m_per_s": 5.16, "resistivity_times_mean_free_path_1e-16_ohm_m2": 20.7, "lowest_plasma_frequency_eV": 3.37, "highest_plasma_frequency_eV": 3.8, "resistivity_times_mean_free_path_along_best_axis_1e-16_ohm_m2": 18.4, "resistivity_times_mean_free_path_along_worst_axis_1e-16_ohm_m2": 23.5}, "ground_state": {"method": "r²SCAN", "program": "dft", "energy_above_hull_meV_per_atom": 5, "magnetic_order": "none"}, "notes_on_the_results": {"notes": ["The plasma frequency is 3.80 eV along b, 3.69 along c and 3.37 along a, with a root mean square of 3.63. On their own k-mesh, these sums have 0.33 states per eV and atom at the Fermi level.", "The resistivity times λ is 18.4 × 10⁻¹⁶ Ω m² along b, 20.9 along c and 23.5 along a, with a harmonic mean of 20.7."]}, "run_times": {"this_property": ["r²SCAN single point with band energies, 11 runs (18 atoms, 160 k-points): from 17 s (bands at 50 k-points) to 95 s (bands at 665 k-points) on 16 vCPUs, summing to 8.8 min.", "BoltzTraP2, band interpolation and Boltzmann transport, 5 runs (18 atoms, 7 bands): from 4 s (50 irreducible k-points) to 23 s (1,994 irreducible k-points) on 4 vCPUs (AMD EPYC), summing to 45 s.", "Together these used 2.4 vCPU-hours."]}}